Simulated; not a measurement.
{"formula": "Mn2Cm2O7", "space_group": "Fd-3m", "property": "electric field gradients and quadrupole couplings", "method": {"name": "r²SCAN+U (U = 1.7 eV on Mn)", "program": "dft", "known_error": "In our tests on 74 crystals, none a known magnet or with a U, 83 quadrupole couplings lay typically 10% from the measured ones, but small ones can be far off, and in four salts with nearly degenerate d orbitals Fe's Mössbauer splittings were mostly 1.6 to 3 times too large."}, "notes": ["The gradients are for atoms at rest. Vzz is the tensor's principal value of largest size. A coupling is the size of eQVzz/h, for the isotope's tabulated quadrupole moment Q (Stone, IAEA, INDC(NDS)-0833, 2021). A site's number counts its element's sites in the structure's order.", "Spin–orbit coupling is left out, which can move the gradients at and beside Cm. In our tests it moved some heavy elements' by next to nothing, and Bi's in Bi₂Se₃ by over half.", "The gradients are those of the magnetic state, whose order, uneven filling of the orbitals or slight distortion can give a site a gradient or an asymmetry that the structure's symmetry forbids. Where it makes a site's atoms differ, the largest is given. An NQR line leaves out the hyperfine field of that order, which would split it.", "The remaining notes are on the crystal's structure and ground state.", "Nearly all the compounds of Cm from which the hull is built are copies of like elements' compounds, so a missing competing phase is likelier than usual.", "r²SCAN+U can choose the wrong magnetic order, or give one to a crystal that really has none."], "caution": "Some of these results are doubtful; see the notes after them.", "structure": {"origin_choice": 2, "cell": {"a": 10.128}, "sites": [["Mn", "16c", 0, 0, 0], ["Cm", "16d", 0.5, 0.5, 0.5], ["O", "8b", 0.375, 0.375, 0.375], ["O", "48f", 0.3259, 0.125, 0.125]], "relaxed_in": "r²SCAN+U (U = 1.7 eV on Mn)", "starting_structure": "a guess, made by putting other elements into another crystal's structure, with its cell estimated from like compounds, by learned potentials and a fit to DFT's volumes"}, "values": {"sites": {"Mn": {"Vzz_1e21_V_per_m2": 2.07, "asymmetry": 0.0, "Vzz_axis": "along ⟨111⟩", "isotope": "55Mn", "quadrupole_coupling_size_MHz": 16.5, "highest_NQR_line_MHz": 4.96}, "Cm": {"Vzz_1e21_V_per_m2": null}, "O1": {"Vzz_1e21_V_per_m2": 0.0}, "O2": {"Vzz_1e21_V_per_m2": 7.21, "asymmetry": 0.9, "isotope": "17O", "quadrupole_coupling_size_MHz": 4.46, "highest_NQR_line_MHz": 1.2}}}, "ground_state": {"method": "r²SCAN+U", "program": "dft", "energy_above_hull_meV_per_atom": 19, "magnetic_order": "ferromagnetic", "kind_of_order_is_decided_in_this_method": false}, "notes_on_the_results": {"notes": ["In 10²¹ V/m², Vzz comes out as −52.1 (asymmetry 0.00) at Cm. That isn't given as a value, since the f shell may be partly filled, and this calculation can't be relied on for which of its orbitals are filled.", "Among the atoms of Mn, Vzz lies along 4 different directions.", "By Löwdin's projections, Mn's d orbitals hold 4.93 electrons, and dxy + dx²−y² − (dxz + dyz)/2 − dz² is +0.01, with z along the axis of Vzz. These counts move charge from anions to cations, so they compare only between sites with like neighbours, and to about 0.03 electron. A positive imbalance makes Vzz more positive, but uneven p orbitals, which aren't counted, often outweigh it.", "At O2, a coarser mesh of k-points may change the gradient by up to a quarter, or by 0.04 × 10²¹ V/m² where it is small.", "Where the asymmetry is near 1, Vzz's sign and axis say little.", "The remaining notes are on the crystal's structure and ground state.", "The magnetic order is undecided, since the lowest states are too close to rank with confidence.", "The Mn ions lie on a symmetry axis and, by a rough count from the net moment, may have their d level partly filled, and no run started from a Jahn–Teller distortion that alternates from ion to ion. So r²SCAN+U could have missed a gap that needs such a distortion, or an order of the orbitals or charges.", "The electrons with a U may settle in several states, and this is the lowest that a search found in this cell.", "The crystal comes out as a metal with its U, which suits insulators: a U favours moments, and an order of charges or orbitals that would open a gap can be missed.", "Spin–orbit coupling takes the ground state's density of states at the Fermi level from 0.02 to 0.05 per eV per atom."]}, "run_times": {"this_property": ["r²SCAN+U single point with electric field gradients, 2 runs (22 atoms, spin-polarised): 53 s (7×7×7 k-mesh) and 93 s (9×9×9 k-mesh) on 16 vCPUs (Intel Xeon).", "r²SCAN+U single point (22 atoms, 7×7×7 k-mesh, spin-polarised): 45 s on 16 vCPUs (Intel Xeon).", "Together these used 51 vCPU-minutes."]}}